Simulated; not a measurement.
{"material": "amorphous As₂₀Se₈₀", "family": "infrared chalcogenide glasses", "design": {"base": "Se", "second": "As", "second_percent": 20, "third": null, "third_percent": 0, "fourth": null, "fourth_percent": 0}, "nominal_atomic_percent": {"As": 20.0, "Se": 80.0}, "method": "One cell of this glass, which learned potentials quenched from the melt and DFT then relaxed. One cell's values scatter about the glass's. The melts were cooled under a load, which was chosen to bring six trial glasses near their measured densities. So fast a quench leaves more disorder than a real glass has, and the composition may really crystallise or unmix. VASP then calculated the cells in r²SCAN+rVV10 at one k-point, without spin. A cell counts as relaxed if no force is over 0.15 eV/Å. A learned potential proposes how the ions follow a strain or a field, and directions in which it slides are pinned. That can leave one cell's modulus a fifth too high. The moduli are Voigt's averages, an upper bound. Neighbours are counted within 0.4 Å of the sum of their covalent radii but not across four-membered rings, and their means are over the atoms. The mean bond length averages each kind of bond's median. The formation energy is from the elements' crystals and molecules, whose runs had their own cutoff and k-meshes, with no correction. The electrons' responses are plain r²SCAN's. The spectrum is of independent electrons on a finer mesh, with the empty bands raised by HSE06's shift. Tauc's line is fitted where α is 100,000 to 400,000 per cm. The index is at 1550 nm, from that spectrum alone. The index leaves out the defects' absorption, below the Tauc gap or under 0.25 eV in r²SCAN. A nearly gapless cell's index can be a fifth from the others'.", "check_against_measurements": {"summary": "Against measurements on chalcogenide films and glasses, this method's mean error, and its root-mean-square error in a change, were: density 3% low and 4% (32 cases, and 1 with no value); Young's modulus 14% low and 20% (32 cases); index 7% high and 11% (18 cases); dielectric constant κ 4% high and 24% (8 cases, and 2 with no value); Tauc gap 22% low and 29% (27 cases). Over amorphous materials of all sorts, they were 1% high and 2% for 50 bond lengths, and 1% high and 13% for 53 coordination numbers. Between like materials the Tauc gap did no better than predicting no change. There were too few cases to judge dielectric constant κ. No formation energy or thermal conductivity was compared.", "properties": {"density": {"bar": "met", "least_change_taken_as_resolved": "10%"}, "Young's modulus": {"bar": "missed, with an error in a change of 20%, against a bar of 13% and 44% for predicting no change", "least_change_taken_as_resolved": "22%"}, "refractive index": {"bar": "missed, with an error in a change of 11%, against a bar of 3.5% and 22% for predicting no change", "least_change_taken_as_resolved": "13%"}, "mean bond length": {"bar": "missed, with an error in a change of 2.7% among films, against a bar of 2% and 22% for predicting no change", "least_change_taken_as_resolved": "4%"}, "mean coordination number": {"bar": "missed, with an error in a change of 13% (15% among films), against a bar of 10% and 69% for predicting no change", "least_change_taken_as_resolved": "17%"}}, "failed": {"Tauc gap, between like materials": "an error in a change of 29%, against a bar of 9% and 24% for predicting no change"}}, "atoms_in_the_cell": {"As": 20, "Se": 80}, "density_g_per_cm3": 4.29, "youngs_modulus_gpa": 12.957, "mean_coordination": 2.2, "mean_bond_length_angstrom": 2.391, "formation_energy_ev_per_atom": 0.034, "bulk_modulus_gpa": 11.021, "shear_modulus_gpa": 4.968, "failures": [], "structure_from_the_learned_potential": {"cubic_cell_side_angstrom": 14.478, "positions_angstrom": {"As": [[3.322, 10.617, 9.248], [14.162, 10.669, 8.438], [10.927, 0.962, 12.257], [0.54, 7.151, 8.016], [1.538, 13.769, 8.952], [11.961, 2.19, 7.774], [0.468, 1.105, 5.888], [6.446, 5.213, 9.677], [3.53, 10.919, 1.052], [3.568, 9.202, 12.643], [3.418, 7.232, 4.852], [11.661, 14.012, 5.41], [6.16, 1.067, 12.79], [5.751, 3.589, 6.874], [14.151, 2.146, 10.752], [4.647, 5.512, 1.92], [1.336, 11.69, 4.141], [14.339, 5.192, 1.052], [2.589, 4.006, 5.073], [2.988, 3.929, 11.789]], "Se": [[12.583, 2.715, 12.453], [4.777, 1.609, 1.48], [13.317, 12.477, 12.675], [8.655, 11.97, 10.38], [4.692, 11.75, 4.132], [12.735, 7.391, 8.776], [2.581, 0.419, 4.904], [0.26, 3.44, 5.284], [6.286, 10.13, 4.714], [7.901, 9.608, 7.666], [2.038, 7.438, 12.126], [5.607, 6.426, 3.954], [2.857, 3.864, 14.223], [6.33, 8.511, 10.913], [6.375, 5.949, 0.245], [7.349, 1.756, 7.163], [1.698, 1.502, 7.915], [8.727, 6.448, 12.106], [3.114, 1.564, 11.232], [1.133, 0.849, 12.205], [10.108, 8.515, 14.395], [9.721, 10.852, 6.872], [2.041, 13.686, 2.962], [13.516, 11.711, 3.269], [14.151, 12.993, 7.645], [13.376, 6.114, 13.487], [3.286, 12.587, 7.757], [4.84, 7.009, 9.824], [0.761, 3.074, 0.427], [5.798, 13.822, 4.347], [10.353, 11.191, 2.513], [6.495, 12.322, 13.317], [8.114, 10.912, 12.399], [2.003, 9.899, 2.635], [7.12, 0.823, 10.594], [8.479, 12.823, 6.356], [10.715, 6.505, 0.983], [3.097, 9.068, 7.563], [10.642, 0.364, 8.607], [2.16, 10.961, 13.467], [1.102, 10.842, 10.333], [8.939, 5.996, 2.53], [8.166, 11.246, 1.741], [9.519, 13.509, 4.384], [11.988, 10.631, 9.567], [13.429, 5.437, 7.555], [10.149, 1.935, 0.264], [0.189, 8.035, 13.538], [13.524, 7.447, 4.425], [11.709, 13.742, 13.83], [7.821, 4.084, 0.242], [11.573, 8.705, 4.577], [11.439, 1.93, 5.423], [11.546, 10.144, 0.7], [5.34, 3.454, 2.93], [12.027, 14.131, 10.352], [7.091, 9.358, 2.649], [4.465, 8.796, 0.385], [9.98, 5.469, 4.546], [9.476, 3.512, 10.06], [1.975, 5.764, 3.555], [12.042, 2.026, 1.627], [12.945, 13.974, 3.37], [10.249, 3.92, 7.899], [12.463, 4.267, 2.251], [7.12, 5.501, 7.354], [3.159, 5.743, 6.75], [6.936, 11.529, 8.892], [8.458, 7.898, 10.163], [10.489, 5.081, 11.524], [5.546, 0.292, 7.314], [10.062, 7.417, 5.837], [6.384, 0.043, 2.16], [0.83, 4.318, 10.934], [5.438, 13.959, 9.621], [0.59, 8.464, 5.915], [12.337, 10.482, 11.864], [7.265, 3.191, 12.603], [4.746, 3.605, 9.08], [7.853, 14.191, 13.906]]}}, "structure_relaxed_by_dft": {"cubic_cell_side_angstrom": 14.463, "positions_angstrom": {"As": [[3.902, 10.891, 9.519], [0.334, 10.58, 8.519], [10.777, 0.512, 11.582], [0.411, 7.177, 7.941], [1.923, 13.721, 8.798], [11.908, 2.278, 7.869], [0.744, 1.077, 5.728], [5.971, 5.787, 9.777], [3.425, 10.78, 1.275], [3.128, 9.058, 12.885], [3.284, 7.319, 4.844], [11.9, 14.241, 5.237], [6.201, 1.064, 12.94], [5.772, 3.784, 7.044], [14.222, 1.823, 10.623], [4.596, 5.459, 1.902], [1.35, 12.05, 4.115], [13.763, 4.422, 1.447], [2.566, 4.128, 4.753], [2.736, 3.875, 12.069]], "Se": [[12.478, 2.116, 12.246], [4.927, 1.653, 1.475], [13.188, 12.46, 12.76], [8.795, 12.008, 10.437], [5.043, 11.788, 4.292], [12.645, 7.324, 8.835], [2.905, 0.53, 4.787], [0.327, 3.381, 5.119], [6.811, 10.251, 4.312], [8.187, 9.787, 7.493], [1.48, 7.371, 12.434], [5.442, 6.685, 3.792], [2.353, 3.698, 0.026], [6.729, 9.073, 11.275], [6.209, 6.253, 0.194], [7.488, 2.007, 7.344], [1.96, 1.461, 7.791], [8.693, 6.396, 12.18], [3.222, 1.572, 11.404], [1.241, 0.569, 12.102], [10.333, 8.28, 0.037], [9.999, 11.071, 6.747], [2.365, 13.813, 2.817], [13.67, 12.131, 2.939], [14.463, 12.858, 7.652], [13.154, 5.656, 13.888], [3.626, 12.337, 7.588], [3.87, 7.237, 9.764], [0.42, 2.495, 0.559], [6.01, 13.941, 4.375], [10.611, 11.274, 2.369], [5.915, 12.064, 13.052], [7.784, 10.937, 12.472], [1.881, 9.99, 2.948], [7.144, 0.883, 10.681], [8.708, 12.982, 6.147], [10.543, 6.289, 1.251], [3.908, 8.904, 8.115], [10.692, 0.234, 8.278], [1.961, 10.982, 13.793], [1.635, 10.992, 10.48], [8.606, 6.222, 2.721], [8.533, 11.597, 1.365], [9.777, 13.688, 4.203], [12.603, 10.319, 9.612], [13.387, 5.396, 7.554], [9.643, 2.143, 13.927], [14.387, 7.597, 14.258], [13.389, 7.432, 4.334], [10.994, 13.182, 13.264], [7.622, 4.387, 0.063], [11.307, 8.489, 4.551], [11.685, 2.172, 5.461], [11.831, 9.872, 0.825], [5.614, 3.516, 2.852], [12.096, 13.791, 9.951], [7.219, 9.768, 2.058], [3.904, 8.495, 0.655], [9.455, 5.331, 4.669], [9.253, 3.549, 10.061], [1.801, 6.019, 3.425], [11.262, 1.321, 1.078], [13.177, 14.41, 3.178], [10.149, 3.98, 7.958], [11.708, 3.329, 2.206], [6.88, 5.927, 7.572], [3.057, 5.647, 6.613], [7.216, 11.626, 8.815], [8.536, 8.004, 10.345], [10.42, 5.005, 11.545], [5.732, 0.484, 7.312], [10.04, 7.223, 6.027], [6.595, 0.156, 2.158], [0.686, 4.089, 10.945], [5.541, 14.046, 9.641], [0.255, 8.575, 5.884], [12.956, 10.28, 11.92], [6.877, 3.363, 12.521], [4.81, 3.728, 9.255], [8.211, 0.236, 14.047]]}}, "run_times": ["melt and quench on a learned NEP in LAMMPS, and an anneal on PET-MAD-S 1.6, 6 runs (100 atoms): 1,060 to 1,112 s each on 4 vCPUs (AMD EPYC).", "r²SCAN+rVV10 relaxation in VASP, 6 runs (100 atoms): 702 to 1,807 s each on 16 vCPUs (AMD EPYC).", "r²SCAN response to a field in VASP, 4 runs (100 atoms): 1,516 to 2,771 s each on 16 vCPUs (AMD EPYC).", "r²SCAN+rVV10 force constants in VASP, 4 runs (100 atoms): 641 to 797 s each on 16 vCPUs (AMD EPYC, Intel Xeon).", "r²SCAN+rVV10 elastic constants in VASP, 6 runs (100 atoms): 670 to 1,295 s each on 16 vCPUs (AMD EPYC, Intel Xeon).", "HSE06 levels in VASP, 4 runs (100 atoms): 217 to 262 s each on 16 vCPUs (AMD EPYC).", "r²SCAN optical spectrum in VASP, 4 runs (100 atoms): 428 to 888 s each on 16 vCPUs (AMD EPYC)."]}